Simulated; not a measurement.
{"series": "Permittivity and gap: anatase TiO₂, as a (hkl) film at 0% biaxial strain", "what_changes": "the film's plane", "about": "These values are gathered from the members' own records, and the series may have further members that aren't given here. A pair of members is compared in the methods that have both. The methods disagree on it if two put it in opposite orders, each by more than any stated margin, and it's otherwise too close to tell if one is within that margin. Signs are counted likewise. A percentage is null where the mean size is within the margin. Agreement between methods doesn't show that they're right.", "quantities": [{"quantity": "1000 over the static permittivity normal to the film", "methods_and_checks": ["DFT in VASP at 0 K, in small ordered cells, from structures that the learned potential PET-MAD proposed. Each functional has its own relaxations. A ferroelectric cell's permittivity is that of one frozen domain. So a dopant or strain that makes it more polar can lower it here, and yet raise it at room temperature, by bringing the Curie point nearer. No such permittivity has a check against measurements. Of the checks against measurements that bear on such cells, r²SCAN+rVV10 passed 1 and missed 3, as the members' records say."], "members": [{"member": "(001)", "r²SCAN+rVV10": 36.0, "PBEsol": 33.8, "LDA": 36.5}, {"member": "(100)", "r²SCAN+rVV10": 17.4, "PBEsol": 15.9, "LDA": 18.8}, {"member": "(101)", "r²SCAN+rVV10": 18.6, "PBEsol": 17.0, "LDA": 20.1}, {"member": "(112)", "r²SCAN+rVV10": 19.9, "PBEsol": 18.2, "LDA": 21.3}], "agreement": {"margin": 0.5, "all methods": {"on_each_member's_sign": {"agree": 4, "disagree": 0}, "on_each_pair's_order": {"agree": 6, "disagree": 0}}, "PBEsol against r²SCAN+rVV10": {"on_each_member's_sign": {"agree": 4, "disagree": 0}, "on_each_pair's_order": {"agree": 6, "disagree": 0}, "mean_difference": -1.75, "mean_absolute_difference_as_percent_of_the_mean_size": 7.6, "mean_absolute_difference_in_changes_between_members_as_percent_of_their_mean_size": 3.9}, "LDA against r²SCAN+rVV10": {"on_each_member's_sign": {"agree": 4, "disagree": 0}, "on_each_pair's_order": {"agree": 6, "disagree": 0}, "mean_difference": 1.2, "mean_absolute_difference_as_percent_of_the_mean_size": 5.2, "mean_absolute_difference_in_changes_between_members_as_percent_of_their_mean_size": 5.3}}}, {"quantity": "1000 over the mean static permittivity", "methods_and_checks": ["DFT in VASP at 0 K, in small ordered cells, from structures that the learned potential PET-MAD proposed. Each functional has its own relaxations. A ferroelectric cell's permittivity is that of one frozen domain. So a dopant or strain that makes it more polar can lower it here, and yet raise it at room temperature, by bringing the Curie point nearer. No such permittivity has a check against measurements. Of the checks against measurements that bear on such cells, r²SCAN+rVV10 passed 1 and missed 3, as the members' records say."], "members": [{"member": "(001)", "r²SCAN+rVV10": 20.9, "PBEsol": 19.2, "LDA": 22.4}, {"member": "(100)", "r²SCAN+rVV10": 21.0, "PBEsol": 19.3, "LDA": 22.4}, {"member": "(101)", "r²SCAN+rVV10": 21.0, "PBEsol": 19.3, "LDA": 22.4}, {"member": "(112)", "r²SCAN+rVV10": 20.9, "PBEsol": 19.2, "LDA": 22.4}], "agreement": {"margin": 0.4, "all methods": {"on_each_member's_sign": {"agree": 4, "disagree": 0}, "on_each_pair's_order": {"agree": 0, "disagree": 0, "too_close_to_tell": 6}}, "PBEsol against r²SCAN+rVV10": {"on_each_member's_sign": {"agree": 4, "disagree": 0}, "on_each_pair's_order": {"agree": 0, "disagree": 0, "too_close_to_tell": 6}, "mean_difference": -1.7, "mean_absolute_difference_as_percent_of_the_mean_size": 8.1, "mean_absolute_difference_in_changes_between_members_as_percent_of_their_mean_size": null}, "LDA against r²SCAN+rVV10": {"on_each_member's_sign": {"agree": 4, "disagree": 0}, "on_each_pair's_order": {"agree": 0, "disagree": 0, "too_close_to_tell": 6}, "mean_difference": 1.45, "mean_absolute_difference_as_percent_of_the_mean_size": 6.9, "mean_absolute_difference_in_changes_between_members_as_percent_of_their_mean_size": null}}}, {"quantity": "the permittivity between fields of ±1 MV/cm normal to the film", "methods_and_checks": ["DFT in VASP at 0 K, in small ordered cells, from structures that the learned potential PET-MAD proposed. Each functional has its own relaxations. Of the checks against measurements that bear on such cells, r²SCAN+rVV10 passed none and missed 1, as the members' records say."], "members": [{"member": "(001)", "r²SCAN+rVV10": 27.8, "PBEsol": 29.6, "LDA": 27.4}, {"member": "(100)", "r²SCAN+rVV10": 57.4, "PBEsol": 62.8, "LDA": 53.0}, {"member": "(101)", "r²SCAN+rVV10": 53.4, "PBEsol": 58.3, "LDA": 49.6}, {"member": "(112)", "r²SCAN+rVV10": 50.2, "PBEsol": 54.7, "LDA": 46.8}], "agreement": {"margin": 1.6, "all methods": {"on_each_member's_sign": {"agree": 4, "disagree": 0}, "on_each_pair's_order": {"agree": 6, "disagree": 0}}, "PBEsol against r²SCAN+rVV10": {"on_each_member's_sign": {"agree": 4, "disagree": 0}, "on_each_pair's_order": {"agree": 6, "disagree": 0}, "mean_difference": 4.15, "mean_absolute_difference_as_percent_of_the_mean_size": 8.8, "mean_absolute_difference_in_changes_between_members_as_percent_of_their_mean_size": 12.2}, "LDA against r²SCAN+rVV10": {"on_each_member's_sign": {"agree": 4, "disagree": 0}, "on_each_pair's_order": {"agree": 6, "disagree": 0}, "mean_difference": -3.0, "mean_absolute_difference_as_percent_of_the_mean_size": 6.4, "mean_absolute_difference_in_changes_between_members_as_percent_of_their_mean_size": 13.5}}}, {"quantity": "the gap, in eV", "methods_and_checks": ["DFT in VASP at 0 K, in small ordered cells, from structures that the learned potential PET-MAD proposed. Each functional has its own relaxations, but for the hybrids and any G₀W₀, which are on the r²SCAN+rVV10 structures. Of the checks against measurements that bear on such cells, HSE06 passed 1 and missed none, as the members' records say."], "members": [{"member": "(001)", "r²SCAN+rVV10": 2.55, "PBEsol": 2.14, "LDA": 2.11, "HSE06": 3.69, "dielectric-dependent hybrid": 3.5}, {"member": "(100)", "r²SCAN+rVV10": 2.55, "PBEsol": 2.14, "LDA": 2.11, "HSE06": 3.69, "dielectric-dependent hybrid": 3.5}, {"member": "(101)", "r²SCAN+rVV10": 2.55, "PBEsol": 2.14, "LDA": 2.11, "HSE06": 3.69, "dielectric-dependent hybrid": 3.5}, {"member": "(112)", "r²SCAN+rVV10": 2.55, "PBEsol": 2.14, "LDA": 2.11, "HSE06": 3.69, "dielectric-dependent hybrid": 3.5}], "agreement": {"margin": 0.02, "all methods": {"on_each_member's_sign": {"agree": 4, "disagree": 0}, "on_each_pair's_order": {"agree": 0, "disagree": 0, "too_close_to_tell": 6}}, "PBEsol against r²SCAN+rVV10": {"on_each_member's_sign": {"agree": 4, "disagree": 0}, "on_each_pair's_order": {"agree": 0, "disagree": 0, "too_close_to_tell": 6}, "mean_difference": -0.41, "mean_absolute_difference_as_percent_of_the_mean_size": 16.1, "mean_absolute_difference_in_changes_between_members_as_percent_of_their_mean_size": null}, "LDA against r²SCAN+rVV10": {"on_each_member's_sign": {"agree": 4, "disagree": 0}, "on_each_pair's_order": {"agree": 0, "disagree": 0, "too_close_to_tell": 6}, "mean_difference": -0.44, "mean_absolute_difference_as_percent_of_the_mean_size": 17.3, "mean_absolute_difference_in_changes_between_members_as_percent_of_their_mean_size": null}, "HSE06 against r²SCAN+rVV10": {"on_each_member's_sign": {"agree": 4, "disagree": 0}, "on_each_pair's_order": {"agree": 0, "disagree": 0, "too_close_to_tell": 6}, "mean_difference": 1.14, "mean_absolute_difference_as_percent_of_the_mean_size": 44.7, "mean_absolute_difference_in_changes_between_members_as_percent_of_their_mean_size": null}, "dielectric-dependent hybrid against r²SCAN+rVV10": {"on_each_member's_sign": {"agree": 4, "disagree": 0}, "on_each_pair's_order": {"agree": 0, "disagree": 0, "too_close_to_tell": 6}, "mean_difference": 0.95, "mean_absolute_difference_as_percent_of_the_mean_size": 37.3, "mean_absolute_difference_in_changes_between_members_as_percent_of_their_mean_size": null}}}]}